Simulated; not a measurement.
{"formula": "Cs4CaMg3F12", "space_group": "R-3m", "property": "Bader charges", "method": {"name": "r²SCAN, with Bader's analysis of the density", "program": "our DFT code", "known_error": "In our tests on over 100 crystals, our DFT code's and VASP's mean charges of an element differed by 0.01 e in the median, and by about 0.3 e at most, in perchlorates, where our DFT code's match a calculation with all the electrons."}, "notes": ["A Bader charge is not an oxidation state: in a salt it's usually smaller, and in an alloy it also counts how the atoms share the space.", "Our own script averages the atoms' charges, and gives any maximum of the density on a bond between two like atoms of a non-metal or metalloid to those atoms.", "The remaining notes are on the crystal's structure and ground state.", "The gap of a halide in r²SCAN is typically 25 to 35% too narrow, by our tests."], "structure": {"cell": {"a": 6.236, "c": 29.892}, "sites": [["Cs", "6c", 0, 0, 0.1313], ["Cs", "6c", 0, 0, 0.2835], ["Ca", "3a", 0, 0, 0], ["Mg", "3b", 0, 0, 0.5], ["Mg", "6c", 0, 0, 0.409], ["F", "18h", 0.1383, 0.8617, 0.4565], ["F", "18h", 0.1573, 0.8427, 0.6246]], "relaxed_in": "r²SCAN", "starting_structure": "a measured one from the Crystallography Open Database"}, "values": {"mean_charges_e": {"Cs": 0.92, "Ca": 1.68, "Mg": 1.79, "F": -0.89}, "mean_basin_volumes_Å3": {"Cs": 31.9, "Ca": 11.7, "Mg": 4.5, "F": 15.2}}, "ground_state": {"method": "r²SCAN", "program": "our DFT code", "energy_above_hull_meV_per_atom": 0, "magnetic_order": "none"}, "run_times": {"this_property": ["Our DFT code, r²SCAN single point with Bader charges (20 atoms, 108 k-points): 18 s on 4 vCPUs (AMD EPYC)."]}}